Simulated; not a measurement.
{"formula": "CaSc4S6", "space_group": "Cmcm", "property": "optical response and colour of a metal", "method": {"name": "r²SCAN", "program": "dft", "known_error": "In our tests on 21 metals, its reflectance near 633 nm missed the measured one by 4 percentage points in the median, but by 19 to 28 in copper, TiN and AuAl₂, and in an earlier test by 38 in VN."}, "notes": ["The spectrum is that of independent particles, without local fields or spin–orbit coupling. The free electrons' damping isn't calculated, but taken as 0.1 eV. The transitions between bands are smeared by 0.1 eV, and their lifetimes, which would smooth peaks and dips, are left out.", "A reflectance is a flat surface's at normal incidence, and the colour is that of its mirror reflection in daylight. They and ε are means over polarisations. The film is free-standing and has that mean ε, and the sunlight is AM1.5G. The sphere is far smaller than the wavelength, and a value for a range is a mean over photon energy. The dip is the lowest clear local minimum from 390 to 750 nm, and its place is only rough.", "The lowest plasmon is taken as the first energy at which ε₁ rises through zero with an ε₂ under 2, or under 5 if that zero is sharp. The strongest peak of energy loss can lie far higher."], "values": {"unscreened_plasma_energy_of_free_electrons_eV": 2.73, "least_unscreened_plasma_energy_over_polarisations_eV": 0.67, "polarisation_of_plasmon_and_onset": "along a", "lowest_plasmon_eV": 1.57, "interband_onset_eV": null, "width_of_clear_window_above_plasmon_eV": 0.32, "reflectance_percent": {"450 nm": 23, "550 nm": 14, "633 nm": 9, "650 nm": 8}, "permittivity_at_633_nm": {"ε1": 3.1, "ε2": 1.1}, "dip_in_reflectance": {"wavelength_nm": 680, "reflectance_percent": 6}, "interband_ε2": {"0.5 eV": 8.5, "0.75 eV": 7.5, "1 eV": 8.2, "1.25 eV": 8.4, "1.5 eV": 3.4, "2 eV": 1.1, "3 eV": 3.6, "5 eV": 6.7}, "colour_CIELAB": {"L*": 43, "a*": 0, "b*": -18, "C*": 18}, "sunlight_absorbed_by_an_opaque_piece_percent": 65, "daylight_through_a_10_nm_film_percent": 86, "width_of_hyperbolic_range_eV": 0.74, "absorption_of_a_small_sphere_in_water_um2_per_um3": {"400 to 700 nm": 4.9, "700 to 1350 nm": 22}, "mean_interband_ε2_from_800_to_2500_nm": 7.5}, "structure": {"cell": {"a": 3.705, "b": 12.192, "c": 19.153}, "sites": [["Ca", "4c", 0, 0.1561, 0.25], ["Sc", "8f", 0, 0.0946, 0.629], ["Sc", "8f", 0, 0.3631, 0.5407], ["S", "4a", 0, 0, 0], ["S", "4c", 0, 0.8242, 0.25], ["S", "8f", 0, 0.2715, 0.0836], ["S", "8f", 0, 0.4569, 0.6597]], "relaxed_in": "r²SCAN", "starting_structure": "a calculated one from the Alexandria database"}, "ground_state": {"method": "r²SCAN", "program": "dft", "energy_above_hull_meV_per_atom": 36, "magnetic_order": "none"}, "notes_on_the_results": {"notes": ["The free electrons' plasma energy is 2.73 eV (3.6 along a, 3.0 along b and 0.7 along c). The plasmon is given for light polarised along a, where the crystal conducts best. With the transitions between bands, the lowest plasmon lies at 1.57 eV, where that polarisation's ε₁ rises through zero and ε₂, with the free electrons' part, is 1.2. By axis, the lowest plasmons are: 1.57 eV along a, 1.59 eV along b and 1.74 eV (a zero at 0.11 eV is too damped) along c.", "Up to 8 eV, the mean ε₂ of the transitions between bands has a local peak of 7.2 at 6.1 eV. For light polarised along a, the ε₂ of the transitions between bands is already over 1 at 0.3 eV, the lowest energy that is looked at, so no onset is given. But it falls under 1 higher up. Counting only energies below 5 eV, it stays there longest from 1.48 eV, and that stretch ends at 1.89 eV. It stays under 1 from the plasmon up to 1.89 eV, which is a clear window of 0.32 eV.", "Between 0.5 and 5 eV, a small sphere of it in water absorbs with its most prominent peak at 1.32 eV, where its cross-section for each volume is 47 μm² per μm³ and ε is −2.9 + 1.8i for the polarisation that absorbs most. The sphere's plasmon needs ε₁ near −3.5 and a small ε₂.", "From 0.3 eV, the lowest energy that is looked at, to 1.04 eV the crystal is hyperbolic: ε₁ is negative for one polarisation and positive for another, and in both larger in size than ε₂. The loss matters least at 0.52 eV, where ε is −54 + 12i along a, −25 + 25i along b and 16 + 4.3i along c. Its upper end is set by the positive ε₁, and just beyond it ε is 15 + 15i along c."]}, "run_times": {"this_property": ["r²SCAN single point with independent-particle optics (22 atoms, 160 k-points, 266 bands, k·p interpolation between the k-points): 1.9 min on 16 vCPUs (AMD EPYC)."]}}